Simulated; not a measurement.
{"formula": "LaFeAl9", "space_group": "P6_3/mmc", "property": "Bader charges", "method": {"name": "r²SCAN, with Bader's analysis of the density", "program": "our DFT code", "known_error": "In our tests on over 100 crystals, our DFT code's and VASP's mean charges of an element differed by 0.01 e in the median, and by about 0.3 e at most, in perchlorates, where our DFT code's match a calculation with all the electrons."}, "notes": ["Sites are numbered by element in the order of the structure's list, and are given only where an element's atoms differ by 0.05 e or more.", "A Bader charge is not an oxidation state: in a salt it's usually smaller, and in an alloy it also counts how the atoms share the space.", "Our own script averages the atoms' charges, and gives any maximum of the density on a bond between two like atoms of a non-metal or metalloid to those atoms.", "Electrons between the atoms, as in an electride, count as an atom's unless the density has a maximum there.", "The remaining notes are on the crystal's structure and ground state.", "r²SCAN puts the magnetic metals Cr, Fe and Co too low in energy beside many of their compounds, so one that has been made can seem unstable, most of all where that element is among its competing phases."], "structure": {"cell": {"a": 7.342, "c": 8.239}, "sites": [["La", "2b", 0, 0, 0.25], ["Fe", "2c", "1/3", "2/3", 0.25], ["Al", "6h", 0.526, 0.052, 0.25], ["Al", "12k", 0.2099, 0.4198, 0.0214]], "relaxed_in": "r²SCAN", "starting_structure": "a guess, made by putting other elements into another crystal's structure, and relaxing or resizing it with learned potentials"}, "values": {"mean_charges_e": {"La": 1.38, "Fe": -5.03, "Al": 0.41}, "charges_of_unlike_sites_e": {"Al1": 0.59, "Al2": 0.31}, "mean_basin_volumes_Å3": {"La": 23.4, "Fe": 32.8, "Al": 15.1}}, "ground_state": {"method": "r²SCAN", "program": "our DFT code", "energy_above_hull_meV_per_atom": 9, "magnetic_order": "none"}, "run_times": {"this_property": ["Our DFT code, r²SCAN single point with Bader charges (22 atoms, 294 k-points): 25 s on 16 vCPUs (AMD EPYC)."]}}